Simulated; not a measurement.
{"formula": "C11H14N2O4S", "space_group": "P2_1", "property": "effective masses", "method": {"name": "r²SCAN+rVV10 without spin–orbit coupling or phonons, as the bare bands' conductivity masses, averaged over each edge's carriers at 300 K", "program": "The DFT code and BoltzTraP2 26.3.1"}, "notes": ["A carrier's mass is the harmonic mean over directions.", "The distance to the next band is the least at one k-point, among the states within 0.1 eV of the edge.", "A density-of-states mass gives the effective density of states at 300 K, and can lie under the conductivity mass where a band isn't parabolic.", "Coordinates of k are in the reciprocal axes of the conventional cell.", "The remaining notes are on the crystal's structure and ground state.", "In a crystal of molecules, the gap in r²SCAN+rVV10 was typically 35 to 45% narrower than by G₀W₀ in our tests."], "values": {"electron_mass_mₑ": 6.0, "electron_masses_by_direction_mₑ": {"at 5° from a": 3.0, "along b": 9.6, "at 5° from the normal to the ab plane": 16}, "electron_density_of_states_mass_mₑ": 4.8, "effective_density_of_conduction_states_at_300_K_per_cm3": 2.6e+20, "conduction_bottom_at": "zone-boundary point k = (0, 0, 0.5)", "distance_to_the_next_conduction_band_eV": 0.0, "hole_mass_mₑ": 5.6, "hole_masses_by_direction_mₑ": {"at 3° from a": 2.5, "along b": 11, "at 3° from the normal to the ab plane": 25}, "hole_density_of_states_mass_mₑ": 4.8, "effective_density_of_valence_states_at_300_K_per_cm3": 2.6e+20, "valence_top_at": "zone-boundary point k = (0.5, 0, 0)", "distance_to_the_next_valence_band_eV": 0.0}, "structure": {"cell": {"a": 4.999, "b": 9.216, "c": 13.125, "beta": 99.25}, "sites": [["C", "2a", 0.05, 0, 0.2534], ["C", "2a", 0.0939, 0.9158, 0.083], ["C", "2a", 0.1313, 0.4981, 0.9583], ["C", "2a", 0.1841, 0.9173, 0.1889], ["C", "2a", 0.1745, 0.5843, 0.7873], ["C", "2a", 0.2314, 0.6223, 0.3733], ["C", "2a", 0.2624, 0.5829, 0.8941], ["C", "2a", 0.2782, 0.9112, 0.7918], ["C", "2a", 0.2918, 0.1502, 0.8565], ["C", "2a", 0.3174, 0.6721, 0.7201], ["C", "2a", 0.3575, 0.6266, 0.6265], ["H", "2a", 0.1235, 0.0032, 0.3358], ["H", "2a", 0.1175, 0.7235, 0.3668], ["H", "2a", 0.1226, 0.5395, 0.4095], ["H", "2a", 0.1521, 0.1163, 0.9074], ["H", "2a", 0.1972, 0.8519, 0.0317], ["H", "2a", 0.1829, 0.2072, 0.7898], ["H", "2a", 0.2039, 0.4954, 0.0406], ["H", "2a", 0.2701, 0.5852, 0.2982], ["H", "2a", 0.3053, 0.5171, 0.6006], ["H", "2a", 0.3627, 0.8564, 0.2221], ["H", "2a", 0.3672, 0.3252, 0.2402], ["H", "2a", 0.4475, 0.2206, 0.8973], ["H", "2a", 0.4385, 0.6467, 0.9259], ["H", "2a", 0.4535, 0.823, 0.5626], ["O", "2a", 0.0354, 0.9039, 0.7936], ["O", "2a", 0.3191, 0.0147, 0.5312], ["O", "2a", 0.3184, 0.2703, 0.5933], ["O", "2a", 0.4333, 0.0276, 0.8234], ["N", "2a", 0.4316, 0.8056, 0.7581], ["N", "2a", 0.4863, 0.7134, 0.5617], ["S", "2a", 0.4541, 0.1535, 0.5496]], "relaxed_in": "r²SCAN+rVV10", "starting_structure": "a measured one from the Crystallography Open Database"}, "ground_state": {"method": "r²SCAN+rVV10", "program": "dft", "energy_above_hull_meV_per_atom": 217, "magnetic_order": "none"}, "notes_on_the_results": {"on_the_method": {"known_error": "We have no test on crystals of molecules or on bands as narrow as its electrons' and holes', whose masses depend strongly on the functional, and whose real carriers often hop as small polarons."}}, "run_times": {"this_property": ["r²SCAN+rVV10 single point with band energies, 5 runs (64 atoms, 16 k-points): from 19 s (bands at 28 k-points) to 2.4 min (bands at 320 k-points) on 16 vCPUs (Intel Xeon), summing to 6.9 min.", "BoltzTraP2, band interpolation and Boltzmann transport (64 atoms, 4 bands, 205 irreducible k-points): 2 s on 4 vCPUs (AMD EPYC).", "Together these used 1.8 vCPU-hours."]}}